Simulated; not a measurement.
{"formula": "SrIn2Ga", "space_group": "P4/nmm", "property": "Bader charges", "method": {"name": "r²SCAN, with Bader's analysis of the density", "program": "our DFT code", "known_error": "In our tests on over 100 crystals, our DFT code's and VASP's mean charges of an element differed by 0.01 e in the median, and by about 0.3 e at most, in perchlorates, where our DFT code's match a calculation with all the electrons."}, "notes": ["Sites are numbered by element in the order of the structure's list, and are given only where an element's atoms differ by 0.05 e or more.", "A Bader charge is not an oxidation state: in a salt it's usually smaller, and in an alloy it also counts how the atoms share the space.", "Our own script averages the atoms' charges, and gives any maximum of the density on a bond between two like atoms of a non-metal or metalloid to those atoms.", "Electrons between the atoms, as in an electride, count as an atom's unless the density has a maximum there."], "values": {"mean_charges_e": {"Sr": 1.34, "In": -0.31, "Ga": -0.71}, "charges_of_unlike_sites_e": {"In1": -0.23, "In2": -0.4}, "mean_basin_volumes_Å3": {"Sr": 21.0, "In": 31.4, "Ga": 26.7}}, "structure": {"origin_choice": 2, "cell": {"a": 4.609, "c": 10.405}, "sites": [["Sr", "2c", 0.25, 0.25, 0.2508], ["In", "2a", 0.75, 0.25, 0], ["In", "2c", 0.25, 0.25, 0.5609], ["Ga", "2c", 0.25, 0.25, 0.8351]], "relaxed_in": "r²SCAN", "starting_structure": "a calculated one from the Alexandria database"}, "ground_state": {"method": "r²SCAN", "program": "our DFT code", "energy_above_hull_meV_per_atom": 113, "magnetic_order": "none"}, "run_times": {"this_property": ["Our DFT code, r²SCAN single point with Bader charges (8 atoms, 384 k-points): 27 s on 4 vCPUs (Intel Xeon)."]}}